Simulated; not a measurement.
{"formula": "Ba2VF6", "space_group": "P2_1/c", "property": "Bader charges", "method": {"name": "r²SCAN+U (U = 1 eV on V), with Bader's analysis of the density", "program": "our DFT code", "known_error": "In our tests on over 100 crystals, our DFT code's and VASP's mean charges of an element differed by 0.01 e in the median, and by about 0.3 e at most, in perchlorates, where our DFT code's match a calculation with all the electrons."}, "notes": ["A Bader charge is not an oxidation state: in a salt it's usually smaller, and in an alloy it also counts how the atoms share the space.", "Our own script averages the atoms' charges, and gives any maximum of the density on a bond between two like atoms of a non-metal or metalloid to those atoms.", "The remaining notes are on the crystal's structure and ground state.", "In our tests on five chlorides and bromides, the gap in r²SCAN with a U was up to 1.5 eV too narrow. We have tested no fluoride, whose gap may be several eV too narrow.", "r²SCAN+U can choose the wrong magnetic order, or give one to a crystal that really has none."], "caution": "The crystal's structure or ground state is in some doubt; see the notes after the results.", "structure": {"cell": {"a": 5.43, "b": 7.008, "c": 9.361, "beta": 120.17}, "sites": [["Ba", "4e", 0.2866, 0.0984, 0.7338], ["V", "2a", 0, 0, 0], ["F", "4e", 0.1573, 0.0388, 0.249], ["F", "4e", 0.1889, 0.7289, 0.0596], ["F", "4e", 0.36, 0.1458, 0.0408]], "relaxed_in": "r²SCAN+U (U = 1 eV on V)", "starting_structure": "a calculated one from the Alexandria database"}, "values": {"mean_charges_e": {"Ba": 1.72, "V": 1.58, "F": -0.84}, "mean_basin_volumes_Å3": {"Ba": 23.9, "V": 10.0, "F": 15.8}}, "ground_state": {"method": "r²SCAN+U", "program": "our DFT code", "energy_above_hull_meV_per_atom": 37, "magnetic_order": "ferromagnetic", "kind_of_order_is_decided_in_this_method": false}, "notes_on_the_results": {"notes": ["The remaining notes are on the crystal's structure and ground state.", "The magnetic order is undecided, since the lowest states are too close to rank with confidence.", "The gap depends on the order: in r²SCAN+U and on the same k-points, another state, with opposed spins and no net moment, has a gap that is 0.09 eV wider."]}, "run_times": {"this_property": ["Our DFT code, r²SCAN+U single point with Bader charges (18 atoms, 144 k-points, spin-polarised): 33 s on 16 vCPUs (AMD EPYC)."]}}